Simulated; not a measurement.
{"subject": "Segregation of Al in place of Ni to the coincidence interface of NiAl(110) with Ru(0001)", "series": ["Guests in place of Ni at the coincidence interface of NiAl(110) with Ru(0001), in which the guest changes", "Al in place of Ni at the interfaces of NiAl (CsCl type), in which the other material or the faces that meet changes"], "method": "Plane-wave PAW r²SCAN, at a cutoff of 480 eV, with no spin–orbit coupling, zero-point energy or entropy. The periodic cell has 172 sites and one guest for every 0.93 nm² of the interface, 8.1 Å from its images. Its size is fixed, and its second interface, whose atoms are held, is 14.3 Å away across the NiAl. The learned potential PET-MAD proposed forms at the interface from 72 starts. r²SCAN relaxed 8 of those forms, mostly the likeliest to be lowest. The perfect crystal, in a cell of 128 sites, was searched likewise. A guest beside a vacancy wasn't tried, and a large one may lie lower there. Nor was it tried on the sites of the Ru or inside that, where it may lie lower. Relaxations ran to 0.015 eV/Å, looser than the program's default, on 4 k-points with a Gaussian smearing of 0.25 eV. Each energy is a single point on 25 k-points, at a smearing of 0.15 eV, with a search for lower electronic states, extrapolated to no smearing. In those the program solves a few k-points and interpolates to the rest, which isn't its default, and the search's trials take a coarser mesh. The other cells' meshes are about as dense. The other methods are such single points on r²SCAN's lowest structures, scaled to their own volume of NiAl: PBEsol (360 eV, lengths × 0.9993) and RPBE (360 eV, lengths × 1.0186). Neighbours are an element's atoms up to 1.25 times as far as its nearest. A segregation energy is a form's energy less that of the guest's lowest form in the perfect crystal, so a negative one means that the interface binds it. Whether the guest would dissolve or precipitate isn't tested.", "known_errors": "In our tests on 6 cases at interfaces, twice the area moved the lowest segregation energy by 0.04 eV on average (8% of the mean size, and at most 0.11 eV), and the change in the work of separation by 0.07 eV on average (8% of the mean size, and at most 0.18 eV). Harder searches on other potentials found a form over 0.05 eV lower, in the bulk or at the interface, in none of 20 random cases, and on the faces in 4 of 20. None of those tests had a compound wire or SiO2. ", "lab_check": "Too few measurements could be compared to pass or fail our segregation energies at interfaces. Against the only one, a loosely measured enthalpy at Al's interface with Al₂O₃, r²SCAN bound the guest too weakly, by 57% of the measured size.", "clean_interface": {"method": "r²SCAN", "surface_cells_of_wire_and_partner": [8, 15], "angle_between_their_shortest_lattice_vectors_deg": 30.0, "wire_strain_percent": 0, "partner_principal_strains_percent": [-0.2, -2.2], "wire_thickness_A": 14.3, "partner_thickness_A": 8.7, "wire_atoms_in_a_full_layer": 16, "wire_atoms_added_at_the_interface": 0, "wires_outer_layers": [{"atoms": 16, "spacing_from_the_partners_first_layer_A": 2.24}], "pairs_across_the_interface": {"Al-Ru": {"shortest_A": 2.43, "within_3.2_A": {"pairs_per_nm2": 25.9, "mean_A": 2.75}}, "Ni-Ru": {"shortest_A": 2.44, "within_3.24_A": {"pairs_per_nm2": 24.8, "mean_A": 2.77}}}, "work_of_separation_J_m2": 3.7, "work_of_parting_one_layer_within_the_wire_J_m2": 3.58, "found_by": "learned potentials' searches over translations and the number of the wire's formula units, with the lowest forms relaxed in r²SCAN. The orientation and termination were chosen, and the interface was kept sharp."}, "in_the_perfect_crystal": [{"form": "in place of Ni", "r²SCAN": {"site_without_the_guest": {"neighbours": "8 Al at a mean 2.48 Å and 6 Ni at a mean 2.86 Å", "Voronoi_volume_A3": 11.7}, "guest_to_neighbours_A": {"Al": [2.6, 2.6, 2.6, 2.6, 2.6, 2.6, 2.6, 2.6], "Ni": [2.8, 2.8, 2.8, 2.8, 2.8, 2.8]}, "guest_Voronoi_volume_A3": 12.7, "largest_move_of_the_host_A": 0.12, "guest_Bader_charge_e": 0.04}}], "at_the_interface": [{"form": "in place of Ni, 1.1 Å from the plane", "such_places_per_nm2": 1.08, "r²SCAN": {"site_without_the_guest": {"neighbours": "6 Al at a mean 2.51 Å, 3 Ni at a mean 2.71 Å and 3 Ru at a mean 2.70 Å", "Voronoi_volume_A3": 12.3}, "guest_to_neighbours_A": {"Ni": [2.36, 2.89, 2.89], "Ru": [2.42, 2.66, 2.67], "Al": [2.6, 2.66, 2.66, 2.7, 2.7, 2.8]}, "guest_Voronoi_volume_A3": 13.2, "largest_move_of_the_host_A": 0.18, "guest_Bader_charge_e": 1.48, "segregation_energy_eV": -1.45}}, {"form": "in place of Ni, 1.2 Å from the plane (the roomiest site)", "such_places_per_nm2": 1.08, "r²SCAN": {"site_without_the_guest": {"neighbours": "6 Al at a mean 2.51 Å, 3 Ru at a mean 2.85 Å and 3 Ni at a mean 2.69 Å", "Voronoi_volume_A3": 12.5}, "guest_to_neighbours_A": {"Ni": [2.35, 2.85, 2.87], "Ru": [2.38, 2.81, 2.81], "Al": [2.57, 2.67, 2.67, 2.75, 2.76, 2.78]}, "guest_Voronoi_volume_A3": 13.5, "largest_move_of_the_host_A": 0.2, "guest_Bader_charge_e": 1.4, "segregation_energy_eV": -1.43}}, {"form": "in place of Ni, 1.2 Å from the plane", "such_places_per_nm2": 1.08, "r²SCAN": {"site_without_the_guest": {"neighbours": "6 Al at a mean 2.50 Å, 1 Ru at a mean 2.44 Å and 4 Ni at a mean 2.76 Å", "Voronoi_volume_A3": 12.4}, "guest_off_that_site_A": 0.37, "guest_to_neighbours_A": {"Ni": [2.34, 2.87, 2.87], "Ru": [2.37, 2.82, 2.83], "Al": [2.57, 2.66, 2.67, 2.74, 2.74, 2.79]}, "guest_Voronoi_volume_A3": 13.4, "largest_move_of_the_host_A": 0.26, "guest_Bader_charge_e": 1.4, "segregation_energy_eV": -1.38}}, {"form": "in place of Ni, 1.1 Å from the plane", "such_places_per_nm2": 1.08, "r²SCAN": {"site_without_the_guest": {"neighbours": "6 Al at a mean 2.50 Å, 3 Ni at a mean 2.73 Å and 3 Ru at a mean 2.67 Å", "Voronoi_volume_A3": 12.2}, "guest_to_neighbours_A": {"Ni": [2.37, 2.87, 2.88], "Ru": [2.44, 2.65, 2.66], "Al": [2.6, 2.66, 2.66, 2.69, 2.69, 2.78]}, "guest_Voronoi_volume_A3": 13.1, "largest_move_of_the_host_A": 0.27, "guest_Bader_charge_e": 1.47, "segregation_energy_eV": -1.35}}, {"form": "in place of Ni, 1.3 Å from the plane", "such_places_per_nm2": 1.08, "r²SCAN": {"site_without_the_guest": {"neighbours": "6 Al at a mean 2.48 Å, 1 Ru at a mean 2.45 Å and 4 Ni at a mean 2.71 Å", "Voronoi_volume_A3": 12.2}, "guest_to_neighbours_A": {"Ru": [2.38], "Ni": [2.48, 2.77, 2.78, 2.84], "Al": [2.56, 2.65, 2.71, 2.71, 2.72, 2.72]}, "guest_Voronoi_volume_A3": 13.8, "largest_move_of_the_host_A": 0.3, "guest_Bader_charge_e": 1.14, "segregation_energy_eV": -1.1}}, {"form": "in place of Ni, 1.1 Å from the plane", "such_places_per_nm2": 1.08, "r²SCAN": {"site_without_the_guest": {"neighbours": "6 Al at a mean 2.47 Å, 3 Ru at a mean 2.69 Å and 3 Ni at a mean 2.79 Å", "Voronoi_volume_A3": 12.2}, "guest_to_neighbours_A": {"Ni": [2.47, 2.91, 2.91], "Ru": [2.55, 2.56, 2.59], "Al": [2.62, 2.63, 2.64, 2.65, 2.65, 2.83]}, "guest_Voronoi_volume_A3": 13.2, "largest_move_of_the_host_A": 0.3, "guest_Bader_charge_e": 1.37, "segregation_energy_eV": -0.97}}, {"form": "in place of Ni, 3.1 Å from the plane (the tightest site)", "such_places_per_nm2": 2.16, "r²SCAN": {"site_without_the_guest": {"neighbours": "8 Al at a mean 2.49 Å and 6 Ni at a mean 2.86 Å", "Voronoi_volume_A3": 11.8}, "guest_to_neighbours_A": {"Al": [2.57, 2.58, 2.61, 2.61, 2.61, 2.61, 2.65, 2.66], "Ni": [2.68, 2.72, 2.79, 2.8, 2.92, 2.92]}, "guest_Voronoi_volume_A3": 12.9, "largest_move_of_the_host_A": 0.18, "guest_Bader_charge_e": 0.14, "segregation_energy_eV": -0.08}}], "lowest_form": {"segregation_energy_eV": {"r²SCAN": -1.45, "PBEsol": -1.45, "RPBE": -1.41}, "agreement": "The methods agree on the sign. In r²SCAN, PBEsol and RPBE the interface binds the guest. They span 0.04 eV, or 3% of the largest."}, "cohesion": {"method": "The cell is parted between its two materials by 13 Å of vacuum, with a dipole correction, and relaxed. The change in the work of separation is the guest's energy on the faces less that in its lowest form at the interface (Rice and Wang's measure), so a positive one strengthens it and a negative one embrittles it. This is ideal brittle parting, with no plasticity, and it matters only as far as the guest gathers there. r²SCAN relaxed 3 of the potential's forms on the faces. The two materials stay joined at the cell's second interface.", "lab_check": "This sort missed its lab check, of the sign of a guest's effect on adhesion. With the guest in the lowest form that counted on either face, r²SCAN (in some cases r²SCAN+rVV10) had the right sign in 12 of 13 cases where it lowers a measured adhesion, and in 6 of 11 where it raises one (3 of 11 before we found values on oxides' faces unsound, and stopped counting them). With the guest kept on the wire's face those were 9 of 13 and 9 of 11. Most of the measurements are loose, and a bare face can be far more reactive than a real one.", "doubts": ["Some of these results are doubtful; see the notes after them."], "with_the_guest_on_the_face_of_the_wire": {"form": "in place of Ni, 0.3 Å beyond the outermost plane of the face of NiAl", "r²SCAN": {"site_without_the_guest": {"neighbours": "6 Al at a mean 2.46 Å and 4 Ni at a mean 2.83 Å"}, "guest_off_that_site_A": 0.52, "guest_to_neighbours_A": {"Al": [2.64, 2.64, 2.64, 2.64, 2.82, 2.82], "Ni": [2.77, 2.78, 3.18, 3.18]}, "largest_move_of_the_host_A": 0.15, "guest_Bader_charge_e": 0.01, "change_in_work_function_eV": -0.12, "segregation_energy_eV": -1.21}, "change_in_work_of_separation_eV_per_guest": {"r²SCAN": 0.24, "PBEsol": 0.21, "RPBE": 0.32}, "at_this_coverage": {"r²SCAN": {"J_m2": 0.04, "percent_of_the_clean_work": 1.1}}, "agreement": "The methods agree on the sign. In r²SCAN, PBEsol and RPBE it raises the work of separation of the interface. They span 0.11 eV, or 34% of the largest."}, "with_the_guest_on_the_face_of_the_other_material": {"form": "1.9 Å beyond the outermost plane of the face of Ru, with one Ni site left empty on the other face", "r²SCAN": {"site_without_the_guest": {"neighbours": "6 Al at a mean 2.46 Å and 4 Ni at a mean 2.83 Å"}, "guest_to_neighbours_A": {"Ru": [2.46, 2.47, 2.47]}, "largest_move_of_the_host_A": 0.1, "guest_Bader_charge_e": 1.13, "change_in_work_function_eV": -0.33, "segregation_energy_eV": -1.0}, "change_in_work_of_separation_eV_per_guest": {"r²SCAN": 0.46, "PBEsol": 0.37, "RPBE": 0.54}, "at_this_coverage": {"r²SCAN": {"J_m2": 0.08, "percent_of_the_clean_work": 2.1}}, "agreement": "The methods agree on the sign. In r²SCAN, PBEsol and RPBE it raises the work of this parting, which isn't the easiest. They span 0.17 eV, or 31% of the largest."}, "notes_on_the_results": {"doubts": ["The clean NiAl parts more easily within itself, so this isn't where the joint would break, and its own atoms may also gain by staying on the other face."]}}, "structure": {"about": "The lowest form at the interface, relaxed in r²SCAN, in Å, from the guest outwards. The interface is normal to z.", "cell": [[0.0, 8.099, 0.0], [-11.454, -4.05, 0.0], [-1.27, 0.0, 22.998]], "atoms": "Al 0.00 0.00 0.00; Ni -2.35 0.00 -0.22; Ru 1.44 0.00 1.95; Al -1.17 0.00 -2.32; Al -1.21 -2.37 -0.08; Ru -0.96 -1.30 2.11; Al -1.21 2.37 -0.08; Ru -0.96 1.31 2.12; Al 1.88 1.93 -0.12; Al 1.88 -1.93 -0.13; Al 1.75 0.00 -2.19; Ni 0.28 2.00 -2.06; Ni 0.29 -2.00 -2.06; Ni 3.32 0.00 -0.16; Ru 1.31 -2.76 2.11; Ru 1.31 2.77 2.11; Ru -3.29 0.01 2.08; Ni -2.56 2.04 -2.13; Ni -2.56 -2.05 -2.13; Ni 0.59 4.05 -0.13; Ru -0.17 0.00 4.22; Ni 0.30 0.00 -4.23; Ni 3.18 2.01 -2.19; Ni 3.18 -2.01 -2.19; Ru 3.62 -1.33 2.10; Ru 3.62 1.34 2.10; Al -4.04 1.90 -0.11; Al -4.04 -1.90 -0.10; Al -3.97 0.00 -2.16; Ru -0.97 -4.04 2.00; Ru -3.21 -2.71 2.12; Ru -3.21 2.72 2.12; Al -1.12 -4.05 -2.18; Al -1.13 2.03 -4.20; Al -1.13 -2.03 -4.20; Ru 2.09 -1.36 4.21; Ru 2.09 1.36 4.20; Al 1.72 4.05 -2.25; Al 1.72 2.02 -4.20; Al 1.72 -2.02 -4.20; Ni -2.89 -4.05 -0.12; Ru -0.21 -2.69 4.19; Ni -2.59 0.00 -4.27; Ru -0.21 2.70 4.19; Ru -2.49 -1.34 4.20; Ru -2.49 1.34 4.20; Al 4.64 -2.06 -0.12; Al 4.64 2.06 -0.12; Al 4.59 0.00 -2.25; Ni 3.14 4.05 -0.33; Ni 3.15 0.00 -4.23; Ni -5.50 0.00 -0.17; Ru 3.69 4.06 2.06; Ni 0.29 4.05 -4.23; Ru -5.51 -1.35 2.09; Ru -5.51 1.35 2.09; Ru 4.38 0.01 4.18; Al -3.99 -4.05 -2.25; Al -3.99 2.02 -4.21; Al -3.99 -2.02 -4.21; Ni -5.41 -2.01 -2.19; Ni -5.41 2.00 -2.19; Ru 2.12 4.05 4.18; Al -1.14 0.00 -6.25; Ru -2.49 -4.05 4.25; Ni -2.55 -4.05 -4.22; Ru -4.80 0.00 4.22; Ru 1.35 0.00 6.30; Al 1.72 0.00 -6.25; Al 4.60 4.05 -2.22; Ru -0.95 -1.34 6.35; Ru -0.95 1.34 6.35; Ni 0.29 -2.03 -6.23; Ni 0.29 2.03 -6.23; Al 4.59 2.03 -4.23; Al 4.59 -2.03 -4.23; Ni 3.15 4.05 -4.22; Ru 4.39 2.70 4.20; Ni -5.43 -4.05 -0.37; Ni -5.42 0.00 -4.21; Ru -4.78 -2.71 4.20; Ru 1.34 2.71 6.34; Ru 1.33 -2.71 6.34; Ni -2.57 -2.02 -6.24; Ni -2.57 2.02 -6.24; Ru -3.27 0.00 6.30; Ru -5.53 -4.04 2.09; Ni 3.15 2.03 -6.24; Ni 3.15 -2.03 -6.24; Ru 3.63 -1.35 6.33; Ru 3.63 1.35 6.33; Al -4.01 0.00 -6.25; Al -1.14 -4.05 -6.24; Ru -0.96 -4.05 6.28; Ru -3.23 -2.69 6.34; Ru -3.23 2.70 6.34; Al 1.72 4.05 -6.24; Al 4.57 0.00 -6.25; Ni -5.43 -4.05 -4.24; Ru 4.39 5.40 4.20; Ni 0.29 0.00 -8.27; Ru -4.78 -5.38 4.19; Ru 3.64 4.05 6.34; Al -4.00 -4.05 -6.24; Ru -0.14 0.00 8.47; Ru -5.53 -1.35 6.32; Ru -5.53 1.36 6.33; Al -1.15 -2.02 -8.28; Al -1.15 2.03 -8.28; Ni -2.58 0.00 -8.26; Al 1.71 -2.02 -8.27; Al 1.71 2.02 -8.27; Al 4.59 4.05 -6.24; Ru 2.07 -1.35 8.43; Ru 2.07 1.36 8.43; Ru -0.24 -2.73 8.41; Ru -0.24 2.73 8.41; Ni 3.13 0.00 -8.30; Ru -2.49 -1.27 8.43; Ru -2.49 1.27 8.43; Ni 6.02 -2.02 -6.25; Ni 6.02 2.02 -6.25; Ni 0.27 -4.05 -8.26; Ru -5.56 -4.05 6.35; Al -4.00 -2.02 -8.27; Al -4.00 2.02 -8.27; Ru 4.33 0.00 8.45; Ni -2.56 -4.05 -8.25; Ru 2.11 4.05 8.43; Al 4.58 -2.02 -8.27; Al 4.58 2.03 -8.27; Ni 3.14 4.05 -8.25; Ru -2.48 -4.05 8.55; Ru -4.85 0.00 8.50; Ru 4.40 2.72 8.43; Ru -4.75 -2.77 8.42; Ni 6.01 0.00 -8.25; Al -1.16 0.00 -10.24; Al 1.68 0.00 -10.34; Ni 0.27 2.04 -10.34; Ni 0.27 -2.03 -10.34; Ni -1.23 0.00 10.70; Al 0.47 -1.89 10.64; Al 0.47 1.89 10.64; Ni -2.58 -2.03 -10.33; Ni -2.58 2.04 -10.33; Ni 1.97 0.00 10.69; Ru 4.40 5.38 8.43; Ni 3.13 -2.00 -10.30; Ni 3.13 2.00 -10.30; Ni 6.02 4.05 -8.28; Ru -4.75 -5.33 8.42; Al -4.00 0.00 -10.32; Al 1.69 4.05 -10.24; Al -1.15 -4.05 -10.32; Al -2.43 -2.25 10.65; Al -2.43 2.25 10.65; Al 4.58 0.00 -10.28; Al 3.29 -2.01 10.64; Al 3.29 2.01 10.64; Ni -3.68 0.00 10.71; Ni -0.75 -4.05 10.66; Al -4.00 -4.05 -10.23; Ni 1.83 4.05 10.86; Ni 4.80 0.00 10.84; Al 4.57 4.05 -10.26; Al -5.34 -1.87 10.64; Al -5.34 1.87 10.64; Ni 6.01 -2.04 -10.30; Ni 6.01 2.05 -10.30; Ni -4.11 -4.05 10.67; Ni 4.61 4.05 10.69"}, "run_times": ["relaxations with the learned potential PET-MAD, which propose the guest's sites, 3 runs (128 to 172 atoms): 72 to 371 s each on 16 vCPUs (AMD EPYC, Intel Xeon).", "r²SCAN relaxation, 13 runs (128 to 172 atoms): 86 to 1,034 s each on 8 vCPUs (AMD EPYC, Intel Xeon).", "r²SCAN single point, with a search for lower electronic states, in the DFT code, 12 runs (128 to 172 atoms): 30 to 93 s each on one H200.", "PBEsol stresses of the perfect crystal, for its lattice, in the DFT code (2 atoms): 5 s on 16 vCPUs (AMD EPYC).", "PBEsol single point, with a search for lower electronic states, in the DFT code, 5 runs (128 to 172 atoms): 23 to 32 s each on one H200.", "PBEsol single point, with a search for lower electronic states, in the DFT code, 2 runs (128 to 172 atoms): 56 to 765 s each on 16 vCPUs (AMD EPYC).", "RPBE stresses of the perfect crystal, for its lattice, in the DFT code (2 atoms): 7 s on 16 vCPUs (AMD EPYC).", "RPBE single point, with a search for lower electronic states, in the DFT code, 5 runs (128 to 172 atoms): 18 to 33 s each on one H200.", "RPBE single point, with a search for lower electronic states, in the DFT code, 2 runs (128 to 172 atoms): 88 to 796 s each on 16 vCPUs (AMD EPYC).", "r²SCAN single point, with a search for lower electronic states, in the DFT code (172 atoms): 1,524 s on 16 vCPUs (Intel Xeon).", "r²SCAN relaxation, 5 runs (172 atoms): 12 to 15 s each on one H200."]}